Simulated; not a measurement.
{"formula": "Eu2Ni4GeSi3", "space_group": "P4mm", "property": "orbital make-up of the electronic states", "method": {"name": "r²SCAN, with Löwdin's projections of the states", "program": "our DFT code", "known_error": "In our tests on 61 crystals, our DFT code and VASP agreed within 0.05 eV on a centre and 1 point on a share nine times in ten, but another choice of orbitals often changes a share by 10 to 60% of itself, and typically moves a centre by 0.1 eV, or by 0.3 for an early metal's d and 0.7 for a metal's p."}, "notes": ["Our DFT code projects the states on free atoms' orbitals, made orthogonal by Löwdin's method, and our own script averages over energy, so counts and shares are approximate.", "A shell's centre is the mean energy of the middle 80% of its filled states, over all its element's atoms, and its marks are the means around their 10% and 90% points. Its count includes its share of the bonds, so a formally empty shell has one too.", "Energies are from the Fermi level, and states are counted down to −12 eV, or −17 for Eu 5d, Ge 4s, Ge 4p and Si 3p. A shell may have gaps between its marks, so its centre is a mean and needn't be a level. Weight in a distant band can pull a mark far out, and the centre too.", "Densities of states are of both spins, and are converged to about 5%, except beside narrow peaks and in dips. Those at the Fermi level are averaged over about 0.1 eV, so beside a steep edge they take in its tail.", "The rest of the states lies in shells that aren't named, such as most elements' outer s, or in no orbital, as between the atoms. Most metals' empty p shells aren't projected on, so their neighbours' counts and shares take in part of that weight.", "The d shell of Eu is wide enough to take in part of the neighbours' states, so its weight in the filled states and at the Fermi level can be too high.", "These states are calculated without spin–orbit coupling, which would split Eu 4f.", "The remaining notes are on the crystal's structure and ground state.", "r²SCAN puts Eu's filled 4f levels too high, which narrows the gap of a compound of divalent Eu or closes it, and its volume can be 5% too small. It also binds trivalent Eu too weakly, by about 0.6 eV for each Eu atom beyond its usual error, in our test against measurement.", "r²SCAN can choose the wrong magnetic order in a metal."], "values": {"filled_shells": {"Eu 5d": {"electrons_per_atom": 2.0, "centre_eV": -3.48, "lower_mark_eV": -8.9, "upper_mark_eV": -0.4}, "Eu 4f": {"electrons_per_atom": 6.7, "centre_eV": -0.38, "lower_mark_eV": -0.6, "upper_mark_eV": -0.2}, "Ni 3d": {"electrons_per_atom": 8.9, "centre_eV": -2.21, "lower_mark_eV": -3.6, "upper_mark_eV": -0.8}, "Ge 4s": {"electrons_per_atom": 1.3, "centre_eV": -9.12, "lower_mark_eV": -10.4, "upper_mark_eV": -4.9}, "Ge 4p": {"electrons_per_atom": 2.9, "centre_eV": -3.24, "lower_mark_eV": -5.7, "upper_mark_eV": -0.8}, "Si 3p": {"electrons_per_atom": 2.9, "centre_eV": -3.33, "lower_mark_eV": -5.8, "upper_mark_eV": -0.8}}, "states_at_the_fermi_level_per_eV_per_atom": 0.89, "mean_states_per_eV_per_atom_in_ranges_from_the_fermi_level": {"−1.5 to 0 eV": 1.54, "−0.3 to 0 eV": 1.9, "0 to 0.3 eV": 0.68, "0 to 1.5 eV": 0.42}, "shares_at_the_fermi_level_percent": {"Ni 3d": 33, "Eu 4f": 30, "Eu 5d": 13, "Si 3p": 13, "Ge 4p": 5, "the rest": 5}, "states_at_the_fermi_level_per_eV_per_atom_of_its_element": {"Eu 5d": 0.59, "Eu 4f": 1.33, "Ni 3d": 0.74, "Ge 4s": 0.034, "Ge 4p": 0.42, "Si 3p": 0.39}}, "structure": {"cell": {"a": 4.025, "c": 9.793}, "sites": [["Eu", "1a", 0, 0, 0], ["Eu", "1b", 0.5, 0.5, 0.4967], ["Ni", "2c", 0.5, 0, 0.2471], ["Ni", "2c", 0.5, 0, 0.7548], ["Ge", "1a", 0, 0, 0.6282], ["Si", "1a", 0, 0, 0.3595], ["Si", "1b", 0.5, 0.5, 0.1315], ["Si", "1b", 0.5, 0.5, 0.8689]], "relaxed_in": "r²SCAN", "starting_structure": "a guess, made by putting other elements into another crystal's structure, and relaxing or resizing it with learned potentials"}, "ground_state": {"method": "r²SCAN", "program": "our DFT code", "energy_above_hull_meV_per_atom": 16, "magnetic_order": "antiferromagnetic"}, "notes_on_the_results": {"notes": ["Within 1.5 eV of the Fermi level the density of states, per eV and atom and averaged over about 0.1 eV, is highest (4.52) at −0.40 eV. It stays above half of that from −0.58 to −0.18 eV. Within 1.5 eV of the Fermi level it is lowest (0.23) at the upper end of that range."]}, "run_times": {"this_property": ["Our DFT code, r²SCAN single point with density of states, 2 runs (20 atoms, 1,008-point k-mesh for the density of states, spin-polarised): 21 min (600 k-points) and 31 min (144 k-points) on 32 vCPUs (Intel Xeon)."]}}